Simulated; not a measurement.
{"formula": "Cu3Fe4(PO4)6", "space_group": "P-1", "property": "relaxed structure and formation energy", "method": {"name": "r²SCAN+U (U = 3 eV on Cu and 2.5 eV on Fe)", "program": "dft", "known_error": "On oxides, oxysalts and halides of mono- and divalent Cu in our tests, each left out of the fit of its elements' energies, it missed measured formation enthalpies by 0.02 eV per atom on average. Its competing phases and elements may have used any of our builds. Put on one zero, their energies agreed within 0.13 meV per atom in nine of ten, but about one magnetic run in fifty ended in another state."}, "notes": ["A learned potential took the relaxation's first steps, and DFT finished it. No distortion of lower symmetry was looked for, except any that an order of spins or orbitals brings, so the crystal may be unstable against one.", "The hull is built from a list of measured and predicted phases of these elements, in the same method. Most of those were relaxed by a learned potential and then loosely by DFT, which in a few left the potential's cell as it was.", "The energies of the metals with a U, and of O₂, F₂ and Cl₂, each have a shift that is fitted to measured formation enthalpies.", "A label such as Cu1 counts that element's sites, in the structure's order.", "The formation energy is relative to Cu's fitted energy, Fe's fitted energy, black P (measured enthalpies usually start from red P or else from white P, which lies higher) and O₂'s fitted energy.", "Our list of phases has no other structure of this formula, so none was compared.", "Its gap is called direct or indirect in the zone of the magnetic cell, which is twice as large as the crystal's primitive cell and folds its bands.", "In our tests on ten oxides and oxychlorides of divalent Cu, the gap in r²SCAN with a U missed measured ones by 0.4 eV on average, and was from 1.0 too narrow to 0.4 too wide.", "r²SCAN+U can choose the wrong magnetic order, or give one to a crystal that really has none.", "Where Cu is beyond divalent, the gap and the moments can be false: r²SCAN with a U gave both to LaCuO₃, whose films are paramagnetic metals (Wang et al., arXiv:2504.07369, 2025)."], "caution": "Some of these results are doubtful; see the notes after them.", "structure": {"cell": {"a": 6.271, "b": 7.88, "c": 9.345, "alpha": 105.6, "beta": 107.06, "gamma": 100.91}, "sites": [["Cu", "1a", 0, 0, 0], ["Cu", "2i", 0.2608, 0.8006, 0.2682], ["Fe", "2i", 0.0463, 0.7206, 0.5225], ["Fe", "2i", 0.3878, 0.4481, 0.118], ["P", "2i", 0.0935, 0.6002, 0.8341], ["P", "2i", 0.2322, 0.1469, 0.7728], ["P", "2i", 0.4044, 0.2285, 0.3765], ["O", "2i", 0.0215, 0.1966, 0.6725], ["O", "2i", 0.0686, 0.5552, 0.6567], ["O", "2i", 0.1221, 0.5289, 0.1592], ["O", "2i", 0.1146, 0.7967, 0.92], ["O", "2i", 0.2063, 0.9461, 0.7031], ["O", "2i", 0.2298, 0.1947, 0.9456], ["O", "2i", 0.2502, 0.2745, 0.471], ["O", "2i", 0.2911, 0.0359, 0.2468], ["O", "2i", 0.3096, 0.5432, 0.9163], ["O", "2i", 0.3585, 0.753, 0.5009], ["O", "2i", 0.4413, 0.3637, 0.2887], ["O", "2i", 0.4631, 0.2636, 0.7753]], "relaxed_in": "r²SCAN+U (U = 3 eV on Cu and 2.5 eV on Fe)", "before_relaxation": {"source": "a calculated one from the Open Quantum Materials Database", "space_group": "P-1", "cell": {"a": 6.246, "b": 7.856, "c": 9.305, "alpha": 105.7, "beta": 106.99, "gamma": 101.18}, "sites": [["Cu", "1a", 0, 0, 0], ["Cu", "2i", 0.2649, 0.8009, 0.2721], ["Fe", "2i", 0.0452, 0.7172, 0.5203], ["Fe", "2i", 0.3861, 0.4487, 0.1161], ["P", "2i", 0.0968, 0.6028, 0.8356], ["P", "2i", 0.2299, 0.1447, 0.7709], ["P", "2i", 0.4048, 0.2293, 0.376], ["O", "2i", 0.0178, 0.1937, 0.6696], ["O", "2i", 0.0731, 0.5551, 0.6568], ["O", "2i", 0.1212, 0.5273, 0.1579], ["O", "2i", 0.1238, 0.8023, 0.922], ["O", "2i", 0.2083, 0.9431, 0.701], ["O", "2i", 0.2257, 0.1919, 0.9452], ["O", "2i", 0.2506, 0.2801, 0.471], ["O", "2i", 0.2918, 0.0339, 0.247], ["O", "2i", 0.3127, 0.5441, 0.9187], ["O", "2i", 0.3569, 0.7484, 0.4974], ["O", "2i", 0.4448, 0.362, 0.2852], ["O", "2i", 0.4614, 0.264, 0.7728]]}}, "values": {"formation_energy_eV_per_atom": -2.05, "energy_above_hull_meV_per_atom": 0, "band_gap_eV": 1.95, "gap_is_direct": false, "least_direct_gap_eV": 1.96, "density_g_per_cm3": 4.02, "volume_Å3_per_atom": 10.99, "magnetic_order": "antiferromagnetic", "kind_of_order_is_decided_in_this_method": true, "net_moment_μB_per_formula_unit": 0.0, "dimensions_of_bonding": 3, "is_polar": false, "nearest_neighbours_Å": {"P–O": 1.5, "Fe–O": 1.85, "Cu–O": 1.9}, "neighbours": {"Cu1": "6 O (2 at 1.94, 2 at 2.17 and 2 at 2.39 Å) [CuO₆ octahedron, uneven bonds, angles 82 to 98°]", "Cu2": "5 O at 1.90 to 2.23 Å", "Fe1 and Fe2": "6 O at 1.85 to 2.19 Å [FeO₆ octahedron, uneven bonds, angles 77 to 105°]", "P1, P2 and P3": "4 O at 1.50 to 1.56 Å", "O1, O3, O6, O10 and O12": "1 P at 1.54 to 1.56 Å, 1 Cu at 1.99 to 2.23 Å and 1 Fe at 1.99 to 2.11 Å", "O2 and O9": "1 P at 1.55 to 1.56 Å and 2 Fe at 2.01 to 2.19 Å", "O4": "1 P at 1.50 Å and 1 Cu at 1.94 Å (P–O–Cu 155°)", "O5, O7 and O11": "1 P at 1.50 to 1.53 Å and 1 Fe at 1.85 to 1.93 Å (P–O–Fe 147 to 157°)", "O8": "1 P at 1.54 Å and 2 Cu at 1.90 and 2.39 Å"}, "shortest_distances_of_other_pairs_Å": {"Cu–Fe": 3.12, "Fe–Fe": 3.14, "Cu–Cu": 3.48}, "lowest_mixture_of_other_formulas": [{"formula": "FePO4", "space_group": "P-1", "share_of_atoms": 0.649, "formation_energy_eV_per_atom": -2.197, "structure_is_from": "the Materials Project"}, {"formula": "Cu3(PO4)2", "space_group": "P-1", "share_of_atoms": 0.351, "formation_energy_eV_per_atom": -1.772, "structure_is_from": "the Materials Project"}], "energy_above_that_mixture_meV_per_atom": -3}, "notes_on_the_results": {"notes": ["Through its 6 O, Cu1 shares corners with 2 Cu (Cu–O–Cu 108°), 2 Fe and 6 P. Through its 5 O, Cu2 shares edges with 2 Fe, and corners with 1 Cu (Cu–O–Cu 108°) and 5 P. Through its 6 O, Fe1 shares edges with 1 Cu and 1 Fe, and corners with 6 P. Through its 6 O, Fe2 shares edges with 1 Cu and 1 Fe, and corners with 1 Cu and 6 P. Through its 4 O, P1 shares corners with 2 Cu and 5 Fe. Through its 4 O, P2 shares corners with 3 Cu and 4 Fe. Through its 4 O, P3 shares corners with 3 Cu and 3 Fe.", "The FePO₄ in the mixture lies 17 meV per atom below a measured form, which is in space group P3_121 (COD 1518115).", "The relaxed crystal is itself among the listed phases, one from OQMD.", "Occupations of the d shells' natural orbitals, out of 1 for each spin, with U = 3 eV on Cu and 2.5 eV on Fe: Cu1, majority 1.00, 0.99 × 4 and minority 1.00 × 3, 0.99, 0.22; Cu2, majority 1.00 × 2, 0.99 × 3 and minority 1.00 × 3, 0.99, 0.28; Fe1, majority 1.00 × 2, 0.99 × 3 and minority 0.24, 0.20, 0.12, 0.09, 0.08; Fe2, majority 1.00 × 3, 0.99 × 2 and minority 0.22, 0.21, 0.12, 0.11, 0.07.", "The electrons with a U may settle in several states, and this is the lowest that a search found in this cell."]}, "run_times": {"relaxation_and_ground_state": ["The learned potential PET-OMat, first guess at the structure, which DFT may not use (37 atoms): 23 s on 4 vCPUs (AMD EPYC).", "r²SCAN+U single point, 75 runs: from 12 s (37 atoms, 36 k-points, light settings) to 73 s (74 atoms, 48 k-points, spin-polarised) on 16 vCPUs, summing to 44 min.", "r²SCAN+U search for the lowest filling of the orbitals (37 atoms, 8 k-points, spin-polarised, light settings): 2.8 min on 4 vCPUs (AMD EPYC).", "r²SCAN+U search for the lowest filling of the orbitals (74 atoms, 4 k-points, spin-polarised, light settings): 44 s on 16 vCPUs (Intel Xeon).", "r²SCAN+U relaxation, 3 runs (spin-polarised): from 47 s (37 atoms, 36 k-points, 6 steps) to 93 s (74 atoms, 18 k-points, 5 steps) on 16 vCPUs (AMD EPYC), summing to 3.7 min.", "r²SCAN+U single point with band energies, 3 runs (74 atoms, 48 k-points, spin-polarised): from 95 s (bands at 15 k-points) to 2.6 min (bands at 52 k-points) on 16 vCPUs (AMD EPYC), summing to 6.7 min.", "Together these used 15 vCPU-hours."]}}